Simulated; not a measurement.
{"formula": "Na2PtSe2", "space_group": "Cmc2_1", "property": "electronic permittivity and Born charges", "method": {"name": "HSE06 perturbation theory, with the ions held, on the structure from r²SCAN", "program": "dft", "known_error": "In our tests of HSE06 on 19 crystals without moments, the electronic permittivity was typically 2% from the measured one, and at worst 35% too low."}, "notes": ["The indices and the reflectance, at normal incidence, hold well below the gap and above the vibrations, and the polarisability is by Clausius and Mossotti's relation. A single permittivity is a mean over directions, and the single index and the reflectance follow from the mean electronic permittivity. The principal indices are listed lowest first, and the birefringence is their spread.", "Tensors have x along a and y in the plane of a and b, and a Born tensor is that of the atom at its site's listed position, with a row for each direction of the field. An element's sites are numbered in the structure's order.", "The structure's stability wasn't tested in HSE06.", "The values leave out spin–orbit coupling.", "The remaining notes are on the crystal's structure and ground state.", "The gap in r²SCAN is typically 20 to 30% too narrow, by our tests."], "caution": "Some of these results are doubtful; see the notes after them.", "structure": {"cell": {"a": 3.709, "b": 10.748, "c": 11.309}, "sites": [["Na", "4a", 0, 0.0618, 0], ["Na", "4a", 0, 0.3253, 0.2287], ["Pt", "4a", 0, 0.3632, 0.882], ["Se", "4a", 0, 0.0511, 0.2611], ["Se", "4a", 0, 0.2225, 0.503]], "relaxed_in": "r²SCAN", "starting_structure": "a calculated one from the Materials Project"}, "values": {"electronic_permittivity": 6.15, "refractive_index": 2.48, "principal_refractive_indices": [2.115, 2.276, 2.967], "birefringence": 0.852, "reflectance_below_the_gap": 0.181, "electronic_polarisability_Å3_per_formula_unit": 17.0, "electronic_permittivity_tensor": [[8.8, 0, 0], [0, 4.47, 0], [0, 0, 5.18]], "born_charges_e": [{"site": "Na1", "mean": 1.18, "tensor": [[1.0, 0, 0], [0, 1.43, 0.32], [0, 0, 1.11]]}, {"site": "Na2", "mean": 1.32, "tensor": [[1.24, 0, 0], [0, 1.37, -0.21], [0, 0.08, 1.36]]}, {"site": "Pt", "mean": 0.44, "tensor": [[2.23, 0, 0], [0, -0.74, -0.63], [0, -0.6, -0.17]]}, {"site": "Se1", "mean": -1.47, "tensor": [[-2.2, 0, 0], [0, -1.05, -0.02], [0, -0.16, -1.16]]}, {"site": "Se2", "mean": -1.47, "tensor": [[-2.26, 0, 0], [0, -1.01, 0.06], [0, -0.09, -1.13]]}]}, "ground_state": {"method": "r²SCAN", "program": "dft", "energy_above_hull_meV_per_atom": 0, "magnetic_order": "none"}, "notes_on_the_results": {"notes": ["Those differ slightly, which adds to the error of any difference between the runs, and can by itself fail a check.", "The field's first k-mesh was too coarse, so HSE06's response is from a finer one.", "Where the gap without exact exchange is narrow or closed, as it is here, HSE06's electronic permittivity can be far off.", "The remaining notes are on the crystal's structure and ground state.", "An estimate puts this formula's other structure higher. It rests on a stored DFT result in the DFT code's r²SCAN+rVV10, shifted by a fit to the scale of the DFT code's r²SCAN. Only the shift depends on a structure that a learned potential relaxed."]}, "run_times": {"this_property": ["HSE06 single point (10 atoms, 24 k-points): 24 s on 16 vCPUs (Intel Xeon).", "HSE06 DFPT permittivity and Born charges with their ground state (10 atoms, 24 k-points): 7.2 min on 16 vCPUs (AMD EPYC).", "r²SCAN DFPT permittivity and Born charges with their ground state (10 atoms, 24 k-points): 3.2 min on 4 vCPUs (Intel Xeon).", "r²SCAN DFPT permittivity and Born charges with their ground state (10 atoms, 80 k-points, further k-points of its own for the field's response): 47 s on 16 vCPUs (AMD EPYC).", "HSE06 DFPT permittivity and Born charges with their ground state (10 atoms, 96 k-points, further k-points of its own for the field's response): 3.6 min on 32 vCPUs (Intel Xeon).", "Together these used 4.4 vCPU-hours."]}}